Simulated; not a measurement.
{"formula": "Ru4ZnAl5", "space_group": "P4/mmm", "property": "relaxed structure and formation energy", "method": {"name": "r²SCAN", "program": "dft", "known_error": "On alloys and other crystals with few anions or none in our tests, it missed measured formation enthalpies by 0.05 eV per atom and volumes by 1.5% on average. Its competing phases and elements may have used any of our builds. Put on one zero, their energies agreed within 0.13 meV per atom in nine of ten, but about one magnetic run in fifty ended in another state."}, "notes": ["A learned potential took the relaxation's first steps, and DFT finished it. No distortion of lower symmetry was looked for, except any that an order of spins or orbitals brings, so the crystal may be unstable against one.", "The hull is built from a list of measured and predicted phases of these elements, in the same method. Most of those were relaxed by a learned potential and then loosely by DFT, which in a few left the potential's cell as it was.", "In our tests the cohesive energies of 22 transition metals missed by 0.4 eV per atom on average, and a compound carries its elements' errors in proportion.", "The states at the Fermi level are averaged over about 0.1 eV.", "A label such as Ru1 counts that element's sites, in the structure's order.", "The formation energy is relative to hcp Ru, hcp Zn and fcc Al.", "Our list of phases has no other structure of this formula, so none was compared."], "values": {"formation_energy_eV_per_atom": -0.625, "energy_above_hull_meV_per_atom": 72, "cohesive_energy_eV_per_atom": 5.09, "band_gap_eV": 0.0, "states_at_fermi_level_per_eV_per_atom": 0.58, "unenhanced_sommerfeld_coefficient_mJ_per_K2_per_mol_of_atoms": 1.37, "density_g_per_cm3": 7.43, "volume_Å3_per_atom": 13.5, "magnetic_order": "none", "dimensions_of_bonding": 3, "is_polar": false, "nearest_neighbours_Å": {"Ru–Al": 2.49, "Zn–Al": 2.67}, "neighbours": {"Ru1": "8 Al (4 at 2.49 and 4 at 2.66 Å), 1 Zn at 2.80 Å and 5 Ru (1 at 2.98 and 4 at 3.05 Å)", "Ru2": "8 Al (4 at 2.59 and 4 at 2.61 Å) and 6 Ru (1 at 2.94, 1 at 2.98 and 4 at 3.05 Å)", "Zn": "8 Al at 2.67 Å, 2 Ru at 2.80 Å and 4 Zn at 3.05 Å", "Al1": "8 Ru at 2.61 Å and 6 Al (2 at 2.90 and 4 at 3.05 Å)", "Al2": "4 Ru at 2.49 Å, 4 Zn at 2.67 Å and 1 Al at 2.78 Å", "Al3": "8 Ru (4 at 2.59 and 4 at 2.66 Å) and 6 Al (1 at 2.78, 1 at 2.90 and 4 at 3.05 Å)"}, "lowest_mixture_of_other_formulas": [{"formula": "Ru5ZnAl6", "space_group": "Immm", "share_of_atoms": 0.873, "formation_energy_eV_per_atom": -0.709, "structure_is_from": "Alexandria"}, {"formula": "RuAl2", "space_group": "Fddd", "share_of_atoms": 0.096, "formation_energy_eV_per_atom": -0.769, "structure_is_from": "the Materials Project"}, {"formula": "RuZn6", "space_group": "Fm-3m", "share_of_atoms": 0.032, "formation_energy_eV_per_atom": -0.162, "structure_is_from": "OQMD"}], "energy_above_that_mixture_meV_per_atom": 72}, "structure": {"cell": {"a": 3.053, "c": 14.488}, "sites": [["Ru", "2g", 0, 0, 0.193], ["Ru", "2g", 0, 0, 0.3984], ["Zn", "1a", 0, 0, 0], ["Al", "1d", 0.5, 0.5, 0.5], ["Al", "2h", 0.5, 0.5, 0.1079], ["Al", "2h", 0.5, 0.5, 0.3]], "relaxed_in": "r²SCAN", "before_relaxation": {"source": "a calculated one from the Alexandria database", "space_group": "P4/mmm", "cell": {"a": 3.085, "c": 14.559}, "sites": [["Ru", "2g", 0, 0, 0.1931], ["Ru", "2g", 0, 0, 0.3989], ["Zn", "1a", 0, 0, 0], ["Al", "1d", 0.5, 0.5, 0.5], ["Al", "2h", 0.5, 0.5, 0.1082], ["Al", "2h", 0.5, 0.5, 0.3001]]}}, "notes_on_the_results": {"notes": ["No lower state came from starting with parallel or opposed spins."]}, "run_times": {"relaxation_and_ground_state": ["The learned potential PET-MAD, first guess at the structure, which DFT may not use (10 atoms): 13 s on 4 vCPUs (Intel Xeon).", "r²SCAN single point, 10 runs: from 8 s (10 atoms, 256 k-points, light settings) to 39 s (20 atoms, 128 k-points, spin-polarised, light settings) on 4 vCPUs (AMD EPYC), summing to 3.0 min.", "r²SCAN single point (20 atoms, 128 k-points, spin-polarised, light settings): 14 s on 16 vCPUs (AMD EPYC).", "r²SCAN relaxation (10 atoms, 288 k-points, 6 steps): 17 s on 4 vCPUs (AMD EPYC).", "r²SCAN relaxation (10 atoms, 676 k-points, 4 steps): 8 s on 16 vCPUs (AMD EPYC).", "r²SCAN single point with band energies (10 atoms, 324 k-points, bands at 169 k-points): 8 s on 16 vCPUs (AMD EPYC).", "Together these used 22 vCPU-minutes."]}}